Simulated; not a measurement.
{"formula": "Bi3InS6", "space_group": "R3m", "property": "point defect", "of": {"defect": "Bi vacancy", "site": ["Bi", "3a", 0, 0, 0]}, "method": {"name": "HSE06 supercell at one k-point, with the atoms held where r²SCAN+rVV10 left them after a search in PBEsol, and corrected for its size", "program": "VASP 6.6.1, with our DFT code for the band gap and the permittivities, and pydefect 0.10.1 for the correction"}, "notes": ["Charges from +3 to −3 were calculated, in a supercell of 70 atoms whose images lie 10.5 Å apart. There, at one mean-value k-point, away from Γ, VASP relaxed 47 defect structures with PBEsol, and then, with r²SCAN+rVV10, the best at each charge that the defect held. A relaxation stops, often at its first step in the second functional, once it is predicted to gain under 4 meV more in the first or 8 meV in the second, and that gain is counted. One that runs out of steps may have up to 50 meV left. The size correction (after Kumagai and Oba) uses a static permittivity taken as 10 to 63 by axis. In our DFT code's perturbation theory with r²SCAN a polar vibration is too near zero in frequency to fix the permittivity, and that vibration is taken as real and very soft. Of three sites it is on the one that is lowest at a charge of −3, by 0.09 and 0.20 eV in PBEsol. Its other charges were started only there, and on another site its levels may differ.", "At a charge of −1 or above, the vacancy's holes can bond the anions around it in many ways. So further starting structures brought those anions together, or moved one towards the empty site. The most promising new structures, if any, were also relaxed in r²SCAN+rVV10, and count where it finds them clearly lower. A still lower one isn't ruled out.", "Only the nearest neighbours are listed, so longer bonds may be left out.", "The remaining notes are on the crystal's structure and ground state.", "The ground state's two gaps alone don't show whether spin–orbit coupling has inverted the bands.", "Without spin–orbit coupling, the gap in r²SCAN+rVV10 of a compound of Pb, Bi or Po can be far wider than the real one, as it is in PbTe and Bi₂Te₃.", "With spin–orbit coupling a gap in r²SCAN+rVV10 is usually too narrow, unless the bands are inverted, so it needn't be nearer the real one than the gap without."], "caution": "The crystal's structure or ground state is in some doubt; see the notes after the results.", "structure": {"cell": {"a": 3.96, "c": 55.661}, "sites": [["Bi", "3a", 0, 0, 0], ["Bi", "3a", 0, 0, 0.1031], ["Bi", "3a", 0, 0, 0.5041], ["In", "3a", 0, 0, 0.6022], ["S", "3a", 0, 0, 0.197], ["S", "3a", 0, 0, 0.2993], ["S", "3a", 0, 0, 0.41], ["S", "3a", 0, 0, 0.6927], ["S", "3a", 0, 0, 0.8034], ["S", "3a", 0, 0, 0.915]], "relaxed_in": "r²SCAN+rVV10", "starting_structure": "a calculated one, made by putting other elements into a structure from the Materials Project or the Crystallography Open Database and relaxing it with the learned potential PET-OMat"}, "values": {"host_band_gap_eV": 1.46, "stable_charges": [3, -3], "transition_levels": [{"charges": "+3/-3", "above_valence_band_eV": null, "below_conduction_band_eV": null}]}, "ground_state": {"method": "r²SCAN+rVV10", "program": "our DFT code", "energy_above_hull_meV_per_atom": 42, "magnetic_order": "none"}, "notes_on_the_results": {"notes": ["VASP then ran HSE06 on seven of the defect's structures and on the perfect cell, with the atoms held. Those are the states that were stable in r²SCAN or might become so, and the hybrid hasn't tested any other charge. The valence-band top is the perfect cell's highest level, moved by r²SCAN's step from its k-point to the true top, and the gap of 1.5 eV is HSE06's by our DFT code. These values leave out spin–orbit coupling, which narrows the ground state's gap by 0.59 eV.", "A hybrid can put a charge's structures and spins in another order than r²SCAN+rVV10 does, and tends to favour bonds between anions. So any other one that r²SCAN+rVV10 had relaxed was to be repeated too, if by r²SCAN+rVV10's differences of energy it would come within 0.2 eV of being stable in HSE06, or within 0.8 eV where it has more such bonds than r²SCAN+rVV10's choice. That added two runs, at a charge of 0 and −1, but none of them changes the stable states.", "As the Fermi level rises through the gap, the defect's charge goes from +3 to −3.", "At a charge of −3, its 6 nearest S (at first 2.71 to 2.97 Å away) move about 0.1 Å outwards. At a charge of +3, one S atom nearby moves 2.3 Å, into the empty site, and then has 2 S at 2.03 to 2.11 Å, and 4 atoms have between them formed 3 S–S bonds of 2.03 to 2.11 Å.", "At one or more charges, the potentials at the distant atoms, on which the correction for the supercell's size is aligned, disagree among themselves. So that correction is unusually uncertain there, and the values that it's likeliest to spoil aren't given.", "The remaining notes are on the crystal's structure and ground state.", "The crystal's relaxation moved far from the starting structure."], "on_the_method": {"known_error": "This sort of defect wasn't checked systematically, but donors' levels deeper than 0.1 eV were 0.3 eV from measured ones on average, and anion vacancies' 0.5 eV."}}, "run_times": {"this_property": ["Our DFT code, r²SCAN single point, 2 runs (10 atoms): 7 s (49 k-points) and 13 s (196 k-points) on 4 vCPUs (AMD EPYC).", "Our DFT code, r²SCAN single point with band energies, 3 runs (10 atoms, 49 k-points): from 7 s (bands at 6 k-points) to 22 s (bands at 42 k-points) on 4 vCPUs (AMD EPYC), summing to 39 s.", "Our DFT code, HSE06 single point with band energies (10 atoms, 64 k-points, bands at 4 k-points): 2.5 min on 16 vCPUs (Intel Xeon).", "Our DFT code, r²SCAN single point with band energies (10 atoms, 100 k-points, bands at 4 k-points): 30 s on 4 vCPUs (AMD EPYC 7R43).", "Our DFT code, r²SCAN DFPT Γ-point phonons, permittivity and Born charges with their ground state (10 atoms, 121 k-points, further k-points of its own for the field's response): 45 s on 16 vCPUs (AMD EPYC).", "pydefect, finite-size charge corrections, 65 runs: 2 to 10 s each on 4 vCPUs, summing to 3.2 min.", "Its runs, timed or not, include those on the perfect crystal, and the semilocal search for the defect's structures."]}}